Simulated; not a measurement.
{"formula": "WMoTe2Se2", "space_group": "P-3m1", "property": "effective masses", "method": {"name": "r²SCAN+rVV10 without spin–orbit coupling or phonons, as the bare bands' conductivity masses, averaged over each edge's carriers at 300 K", "program": "The DFT code and BoltzTraP2 26.3.1", "known_error": "In our tests against HSE06 with spin–orbit coupling, r²SCAN's mean masses were 8% off for the electrons of 12 semiconductors and 13% off for the holes of nine, which were mostly too light."}, "notes": ["A carrier's mass is the harmonic mean over directions.", "The distance to the next band is the least at one k-point, among the states within 0.1 eV of the edge.", "Spin–orbit coupling on its heavy atoms can change the masses markedly.", "Values are capped at 50 mₑ. A heavier mass is only rough, and the interpolation's noise can make it far too light.", "The remaining notes are on the crystal's structure and ground state.", "Without spin–orbit coupling, a narrow gap in r²SCAN+rVV10 of a compound of Sb, Te, Hg or Tl can be too wide as well as too narrow."], "structure": {"cell": {"a": 3.412, "c": 27.416}, "sites": [["W", "2d", "1/3", "2/3", 0.1181], ["Mo", "2d", "1/3", "2/3", 0.6319], ["Te", "2d", "1/3", "2/3", 0.3009], ["Te", "2d", "1/3", "2/3", 0.4354], ["Se", "2d", "1/3", "2/3", 0.8225], ["Se", "2d", "1/3", "2/3", 0.9412]], "relaxed_in": "r²SCAN+rVV10", "starting_structure": "a calculated one from the Alexandria database"}, "values": {"electron_mass_mₑ": 0.47, "electron_masses_by_direction_mₑ": {"in the ab plane": 0.31, "along c": "over 50"}, "electron_density_of_states_mass_mₑ": 1.5, "effective_density_of_conduction_states_at_300_K_per_cm3": 4.8e+19, "conduction_bottom_at": "K", "distance_to_the_next_conduction_band_eV": 0.0, "hole_mass_mₑ": 1.4, "hole_masses_by_direction_mₑ": {"in the ab plane": 0.91, "along c": "over 50"}, "hole_density_of_states_mass_mₑ": 2.3, "effective_density_of_valence_states_at_300_K_per_cm3": 8.7e+19, "valence_top_at": "K", "distance_to_the_next_valence_band_eV": 0.11}, "ground_state": {"method": "r²SCAN+rVV10", "program": "dft", "energy_above_hull_meV_per_atom": 35, "magnetic_order": "none"}, "notes_on_the_results": {"notes": ["Electrons, whose edge lies at K: 0.31 mₑ in the ab plane and over 810 along c, with a harmonic mean of 0.47. Their density-of-states mass, with all bands and valleys, is 1.53 mₑ. Two bands meet at the edge, to within 5 meV.", "Holes, whose edge lies at K: 0.91 mₑ in the ab plane and 610 along c, with a harmonic mean of 1.37. Their density-of-states mass, with all bands and valleys, is 2.29 mₑ. At the edge's own wavevector, the next band lies 0.11 eV lower. Among the states within 0.1 eV of the edge, that vertical distance is no smaller."]}, "run_times": {"this_property": ["r²SCAN+rVV10 single point with band energies, 5 runs (12 atoms, 144 k-points): from 8 s (bands at 27 k-points) to 34 s (bands at 320 k-points) on 16 vCPUs (AMD EPYC), summing to 1.8 min.", "r²SCAN+rVV10 single point with band energies, 2 runs (12 atoms, 144 k-points): 13 s (bands at 1 k-point) and 15 s (bands at 10 k-points) on 4 vCPUs (AMD EPYC).", "BoltzTraP2, band interpolation and Boltzmann transport (12 atoms, 5 bands, 301 irreducible k-points): 13 s on 4 vCPUs (AMD EPYC).", "Together these used 31 vCPU-minutes."]}}